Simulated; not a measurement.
{"formula": "Ba3Sc2MoO9", "space_group": "P-3m1", "property": "relaxed structure and formation energy", "method": {"name": "r²SCAN", "program": "dft", "known_error": "On oxides and halides in our tests, it missed measured formation enthalpies by 0.07 eV per atom and volumes by 1% on average. Its competing phases and elements may have used any of our builds. Put on one zero, their energies agreed within 0.13 meV per atom in nine of ten, but about one magnetic run in fifty ended in another state."}, "notes": ["A learned potential took the relaxation's first steps, and DFT finished it. No distortion of lower symmetry was looked for, except any that an order of spins or orbitals brings, so the crystal may be unstable against one.", "The hull is built from a list of measured and predicted phases of these elements, in the same method. Most of those were relaxed by a learned potential and then loosely by DFT, which in a few left the potential's cell as it was.", "In our tests the cohesive energies of 22 transition metals missed by 0.4 eV per atom on average, and a compound carries its elements' errors in proportion.", "A label such as Ba1 counts that element's sites, in the structure's order.", "The formation energy is relative to bcc Ba, hcp Sc (ferromagnetic in r²SCAN, unlike the real metal; the moments lower that metal by about 40 meV per Sc atom), bcc Mo and O₂ molecules.", "Our list of phases has no other structure of this formula, so none was compared.", "The gap in r²SCAN is typically 20 to 30% too narrow, by our tests."], "structure": {"cell": {"a": 5.819, "c": 7.14}, "sites": [["Ba", "1a", 0, 0, 0], ["Ba", "2d", "1/3", "2/3", 0.326], ["Sc", "2d", "1/3", "2/3", 0.8433], ["Mo", "1b", 0, 0, 0.5], ["O", "3e", 0.5, 0, 0], ["O", "6i", 0.157, 0.843, 0.6545]], "relaxed_in": "r²SCAN", "before_relaxation": {"source": "a guess, made by putting other elements into another crystal's structure, and relaxing or resizing it with learned potentials", "space_group": "P-3m1", "cell": {"a": 5.817, "c": 7.136}, "sites": [["Ba", "1a", 0, 0, 0], ["Ba", "2d", "1/3", "2/3", 0.3275], ["Sc", "2d", "1/3", "2/3", 0.8438], ["Mo", "1b", 0, 0, 0.5], ["O", "3e", 0.5, 0, 0], ["O", "6i", 0.157, 0.843, 0.6548]]}}, "values": {"formation_energy_eV_per_atom": -3.246, "energy_above_hull_meV_per_atom": 0, "cohesive_energy_eV_per_atom": 6.27, "band_gap_eV": 2.24, "gap_is_direct": false, "least_direct_gap_eV": 2.34, "density_g_per_cm3": 5.88, "volume_Å3_per_atom": 13.96, "magnetic_order": "none", "dimensions_of_bonding": 3, "is_polar": false, "nearest_neighbours_Å": {"Mo–O": 1.93, "Sc–O": 2.02, "Ba–O": 2.87}, "neighbours": {"Ba1": "12 O (6 at 2.91 and 6 at 2.93 Å) [BaO₁₂ cuboctahedron]", "Ba2": "12 O (3 at 2.87, 6 at 2.91 and 3 at 2.94 Å) [BaO₁₂ cuboctahedron]", "Sc": "6 O (3 at 2.02 and 3 at 2.23 Å) [ScO₆ octahedron, uneven bonds]", "Mo": "6 O at 1.93 Å [MoO₆ octahedron]", "O1": "2 Sc at 2.02 Å (180° apart) and 4 Ba (2 at 2.87 and 2 at 2.91 Å)", "O2": "1 Mo at 1.93 Å, 1 Sc at 2.23 Å (Mo–O–Sc 178°) and 4 Ba (2 at 2.91, 1 at 2.93 and 1 at 2.94 Å)"}, "shortest_distances_of_other_pairs_Å": {"Ba–Sc": 3.45, "Ba–Mo": 3.57}, "lowest_mixture_of_other_formulas": [{"formula": "Ba2MoO5", "space_group": "Pna2_1", "share_of_atoms": 0.533, "formation_energy_eV_per_atom": -2.823, "structure_is_by_analogy": true}, {"formula": "BaSc2O4", "space_group": "C2/c", "share_of_atoms": 0.467, "formation_energy_eV_per_atom": -3.602, "structure_is_from": "the Materials Project"}], "energy_above_that_mixture_meV_per_atom": -59}, "notes_on_the_results": {"notes": ["Through its 12 O, Ba1 shares faces with 6 Ba, 6 Sc and 2 Mo, and corners with 12 Ba. Through its 12 O, Ba2 shares faces with 6 Ba, 5 Sc and 3 Mo, and corners with 12 Ba. Through its 6 O, Sc shares faces with 8 Ba, and corners with 3 Sc (Sc–O–Sc 180°) and 3 Mo. Through its 6 O, Mo shares faces with 8 Ba, and corners with 6 Sc.", "The relaxed crystal is itself among the listed phases, one built by analogy with a form of Ba₃Lu₂MoO₉.", "No moments survive from a start with parallel spins.", "The band gap is indirect, from A to L. The least direct gap lies at Γ."]}, "run_times": {"relaxation_and_ground_state": ["The learned potential PET-MAD, first guess at the structure, which DFT may not use (15 atoms): 16 s on 4 vCPUs (AMD EPYC).", "r²SCAN single point, 2 runs (15 atoms): 13 s (243 k-points) and 15 s (4×4×4 k-mesh, spin-polarised) on 4 vCPUs (AMD EPYC).", "r²SCAN relaxation (15 atoms, 4×4×4 k-mesh, 5 steps): 13 s on 4 vCPUs (AMD EPYC).", "r²SCAN single point with band energies, 2 runs (15 atoms, 4×4×4 k-mesh): 8 s (bands at 13 k-points) and 16 s (bands at 39 k-points) on 4 vCPUs (AMD EPYC).", "Together these used 5.4 vCPU-minutes."]}}